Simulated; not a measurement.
{"formula": "CsPdHBr6", "space_group": "P-1", "property": "spin–orbit splittings at the band edges", "method": {"name": "r²SCAN with spin–orbit coupling", "program": "dft", "known_error": "In our tests on 11 semiconductors with no atom heavier than tellurium, r²SCAN's split-off energies were typically 5% under the measured ones (in Carrier and Wei, arXiv:cond-mat/0403409), while its gaps are usually too narrow, and its spin splittings have had only one test against measurement (Sakano et al., arXiv:1205.3005)."}, "notes": ["The bands, and so the gap, were made self-consistent with spin–orbit coupling, with no atom moved.", "The crystal has an inversion, which with time reversal keeps every level twofold, so no band's spins are split.", "Coordinates of k are in the reciprocal axes of the conventional cell."], "caution": "The crystal's structure or ground state is in some doubt; see the notes after the results.", "structure": {"cell": {"a": 6.365, "b": 6.706, "c": 7.848, "alpha": 102.62, "beta": 106.36, "gamma": 112.61}, "sites": [["Cs", "1a", 0, 0, 0], ["Pd", "1g", 0, 0.5, 0.5], ["H", "1h", 0.5, 0.5, 0.5], ["Br", "2i", 0.0862, 0.5784, 0.2237], ["Br", "2i", 0.3635, 0.8828, 0.7207], ["Br", "2i", 0.2688, 0.3104, 0.542]], "relaxed_in": "r²SCAN+rVV10", "starting_structure": "a calculated one from the Alexandria database"}, "values": {"r²SCAN_gap_without_the_coupling_eV": 0.7, "r²SCAN_gap_with_the_coupling_eV": 0.7, "valence_top_at": "near k = (0.33, −0.3, 0.44)", "conduction_bottom_at": "zone-boundary point k = (0.5, 0, 0)", "valence_spin_splitting_meV": 0, "valence_spin_splitting_coefficient_α_eV_Å": 0, "conduction_spin_splitting_meV": 0, "conduction_spin_splitting_coefficient_α_eV_Å": 0}, "ground_state": {"method": "r²SCAN+rVV10", "program": "dft", "energy_above_hull_meV_per_atom": 54, "magnetic_order": "none"}, "notes_on_the_results": {"notes": ["Without the coupling, neither edge is a threefold level that lies clear of the other bands, so no split-off energy is given.", "The remaining notes are on the crystal's structure and ground state.", "In our tests on compounds of Rh, Ir, Pd, Pt or Au with oxygen or a halogen, so narrow a gap in r²SCAN+rVV10 was typically 45 to 65% narrower than HSE06's, which may itself be too wide."]}, "run_times": {"this_property": ["r²SCAN single point (9 atoms, 48 k-points): 14 s on 4 vCPUs (Intel Xeon).", "r²SCAN single point (9 atoms, 144 k-points): 10 s on 16 vCPUs (Intel Xeon).", "r²SCAN single point with band energies, 3 runs (9 atoms, 100 k-points): from 4 s (bands at 30 k-points) to 14 s (bands at 69 k-points) on 16 vCPUs, summing to 31 s.", "r²SCAN+SOC single point with band energies (9 atoms, 64 k-points, with a search for the band edges over many further k-points): 23 s on 16 vCPUs (Intel Xeon).", "Together these used 18 vCPU-minutes."]}}